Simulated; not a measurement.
{"formula": "Co2B2O5", "space_group": "P-1", "property": "effective masses", "method": {"name": "r²SCAN+U without spin–orbit coupling or phonons, as the bare bands' conductivity masses, averaged over each edge's carriers at 300 K", "program": "The DFT code and BoltzTraP2 26.3.1"}, "notes": ["A carrier's mass is the harmonic mean over directions.", "The distance to the next band is the least at one k-point, among the states within 0.1 eV of the edge.", "The moments are held in their order, which a real crystal may have lost at 300 K. Another order, even of nearly the same energy, can halve or double a heavy mass.", "Values are capped at 50 mₑ. A heavier mass is only rough, and the interpolation's noise can make it far too light.", "These masses can depend strongly on the U, and with the same U two codes differed by a quarter in one of our tests. Real carriers in such a crystal may hop as small polarons, which are left out.", "The remaining notes are on the crystal's structure and ground state.", "In our tests on oxides, the gap in r²SCAN with a U missed measured ones by 0.5 eV on average, and was about as often too wide as too narrow.", "r²SCAN+U can choose the wrong magnetic order, or give one to a crystal that really has none."], "caution": "Some of these results are doubtful; see the notes after them.", "values": {"electron_mass_mₑ": "over 50", "electron_masses_by_direction_mₑ": {"at 2° from a": "over 50", "at 28° from c": "over 50", "at 28° from the normal to the ac plane": "over 50"}, "electron_density_of_states_mass_mₑ": 26, "effective_density_of_conduction_states_at_300_K_per_cm3": 3.3e+21, "distance_to_the_next_conduction_band_of_its_spin_eV": 0.05, "hole_mass_mₑ": 11, "hole_masses_by_direction_mₑ": {"along a": 4.0, "at 12° from the normal to the ab plane": "over 50", "at 12° from b": "over 50"}, "hole_density_of_states_mass_mₑ": 9.4, "effective_density_of_valence_states_at_300_K_per_cm3": 7.2e+20, "distance_to_the_next_valence_band_of_its_spin_eV": 0.0}, "structure": {"cell": {"a": 3.174, "b": 6.168, "c": 9.254, "alpha": 104.41, "beta": 90.57, "gamma": 92.02}, "sites": [["Co", "2i", 0.2286, 0.2174, 0.3594], ["Co", "2i", 0.2631, 0.6279, 0.8996], ["B", "2i", 0.1653, 0.1176, 0.8296], ["B", "2i", 0.1995, 0.6823, 0.354], ["O", "2i", 0.0617, 0.8618, 0.2992], ["O", "2i", 0.2419, 0.4782, 0.2558], ["O", "2i", 0.2383, 0.3011, 0.945], ["O", "2i", 0.2709, 0.7209, 0.5018], ["O", "2i", 0.2832, 0.9057, 0.8174]], "relaxed_in": "r²SCAN+U (U = 2.3 eV on Co)", "starting_structure": "a measured one from the Crystallography Open Database"}, "ground_state": {"method": "r²SCAN+U", "program": "dft", "energy_above_hull_meV_per_atom": 24, "magnetic_order": "antiferromagnetic"}, "notes_on_the_results": {"notes": ["Electrons: 200 mₑ at 2° from a, 1700 at 28° from c and 8500 at 28° from the normal to the ac plane, with a harmonic mean of 530. Their density-of-states mass, with all bands and valleys, is 26.0 mₑ. At the edge's own wavevector, the next band of its spin lies 0.16 eV higher. Among the states within 0.1 eV of the edge, that vertical distance falls to about 0.05 eV.", "Holes: 3.95 mₑ along a, 61 at 12° from the normal to the ab plane and 350 at 12° from b, with a harmonic mean of 11.0. Their density-of-states mass, with all bands and valleys, is 9.40 mₑ. At the edge's own wavevector, the next band of its spin lies 0.05 eV lower. Among the states within 0.1 eV of the edge, that vertical distance falls to zero.", "The magnetic cell is twice as large as the crystal's primitive cell. That folds the bands, so the next band can be the same one, brought from another wavevector."], "on_the_method": {"known_error": "We have no test on magnets or on bands as narrow as its electrons' and holes', whose masses depend strongly on the functional and the U, and whose real carriers often hop as small polarons."}}, "run_times": {"this_property": ["r²SCAN+U single point with band energies, 4 runs (36 atoms, 120 k-points, spin-polarised): from 1.7 min (bands at 183 k-points) to 4.6 min (bands at 320 k-points) on 16 vCPUs (AMD EPYC), summing to 12 min.", "BoltzTraP2, band interpolation and Boltzmann transport (36 atoms, 22 bands, 228 irreducible k-points): 6 s on 4 vCPUs (AMD EPYC).", "Together these used 3.3 vCPU-hours."]}}